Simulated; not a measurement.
{"material": "amorphous SiO₂/largely crystalline HfO₂ with an oxide layer of 50% Eu and 50% Rb", "family": "dipole layers between amorphous silica and largely crystalline hafnia", "design": {"dopant": "Eu", "codopant": "Rb", "share": 50}, "added_cations_1e14_per_cm2": {"Eu": 3.63, "Rb": 3.63}, "method": "Learned potentials made this structure. NEP89 quenched the two films, and PET-MAD relaxed them, and then, with every mass set to 25 u, melted the middle of the stack at 5000 K, held it at 3200 K for 4.5 ps, cooled it to 1400 K in 9 ps and then to 100 K, and relaxed it. r²SCAN in VASP at 420 eV (PAW, Γ point, dipole correction) then relaxed it for up to 12 steps, towards 0.12 eV/Å. Atoms tagged 0 stayed where the potentials put them, and those tagged 2 moved as one body. A threshold shift is the vacuum step of a blank, which is the same stack with a layer of HfO₂, less this stack's. The learned potential is poor for open 4f shells, so it melted Y in place of Eu, and only the DFT relaxation tells the two apart. There Eu is trivalent, with its 4f electrons held in the core, so their levels are left out of the gap. Our DFT code has no PAW file of Eu, Gd or Yb with 4f in the core, so VASP calculated these cells. The undoped ones are our DFT code's.", "check_against_measurements": "This method missed its check: for six elements, differences between mean shifts were 0.32 V off, where 0.25 was allowed and predicting no change gives 0.44. That supports a large change's direction, and not its size. The other quantities are unchecked. No measured shift was compared for Eu. No measured shift was compared for Rb.", "limits": "There is no silicon channel, gate metal or fixed charge, and the layer was put at the interface by hand. The potentials have no explicit long-range electrostatics. PET-MAD's energies favour large dipoles more than r²SCAN's do, so it probably exaggerates differences between layers. The slab's free faces can set its gap. The melt's height is fixed by an assumed volume for each oxide, which the added thickness mostly repeats.", "note": "This is one small glass. Its step scatters from glass to glass by 0.6 to 1.2 V, depending on the layer, so only the mean of many is a prediction. A state's shares are of its weight inside VASP's PAW spheres, and another division would give other shares.", "zero_of_the_shifts": "The blank only adds HfO₂ to HfO₂, which should shift nothing, yet its vacuum step lies 0.26 ± 0.05 V from that of the stack with no layer, for an unknown cause. So the zero of these shifts is unsure by about that much, and those from the blank were mostly more negative than the measured ones.", "threshold_shift_of_all_cells_V": {"mean": -1.35, "standard_error": 0.097, "cells": 124, "mean_from_the_stack_with_no_layer": -1.085}, "r2SCAN": {"vacuum_step_hafnia_less_silica_eV": 0.054, "slab_gap_eV": 3.74, "highest_filled_state_shares": {"Si": 0.0, "O": 0.89, "Hf": 0.03, "Rb": 0.0, "Eu": 0.08}, "lowest_empty_state_shares": {"Si": 0.36, "O": 0.58, "Hf": 0.0, "Rb": 0.04, "Eu": 0.02}, "threshold_shift_V": -1.833, "largest_force_left_eV_per_angstrom": 0.174, "dopants": {"Eu": {"effective_coordination_number": 5.56, "oxygen_bond_angstrom": 2.305, "share_of_its_oxygens_on_Si": 0.48, "share_of_its_oxygens_on_Hf": 0.62}, "Rb": {"effective_coordination_number": 6.47, "oxygen_bond_angstrom": 3.035, "share_of_its_oxygens_on_Si": 0.96, "share_of_its_oxygens_on_Hf": 0.12}}, "Si_O_Si_bridges": 40, "oxygens_on_one_Si": 16, "O_O_bonds": 0}, "structure_from_the_learned_potentials": {"cell_angstrom": [10.5, 10.5, 29.0], "elements": "Si O O Si O O O O O O O O O O Si O O O O Si O Si O Si O O O Si O O Si O Si Si O O O O O Si O O Si Si Si Si Si O O O O O O Si Si O O O Si Si Si Si O O O O O O Si Si O O O O O Hf O O Hf Hf O O O Hf Hf O Hf O Hf O O Hf O O O O O O O O O O Hf Hf O Hf O Hf Hf Hf O O Hf O O O O O O O O Hf O O O O O O Hf O O Hf O Hf Hf O Hf O Hf Hf Hf O O O Rb O Eu O O O O O Eu Rb Rb O Rb Eu Eu O", "tags": "0110000011001011011111110101001001100110111010111110011011000011000001101222211212122212221112222212212111211111211122111211212112221111222121221111111111111111", "positions_angstrom": [[5.218, 5.362, 7.852], [1.588, 5.323, 14.912], [7.877, 3.88, 9.194], [4.324, 3.213, 5.963], [1.137, 1.319, 5.779], [6.629, 0.207, 5.981], [0.399, 10.289, 7.933], [4.559, 6.758, 7.293], [1.489, 5.177, 9.249], [3.8, 3.261, 9.835], [2.836, 3.386, 5.321], [2.194, 7.564, 6.509], [0.784, 7.906, 9.695], [7.838, 1.337, 8.098], [1.295, 3.551, 9.066], [9.53, 5.856, 9.895], [4.456, 1.588, 6.092], [9.257, 9.523, 9.794], [6.187, 7.757, 12.317], [8.773, 0.01, 11.116], [5.46, 5.196, 9.45], [4.219, 10.004, 9.29], [3.173, 0.597, 9.85], [4.52, 3.036, 12.988], [0.028, 6.51, 5.36], [7.172, 4.484, 16.581], [10.154, 7.907, 7.514], [0.65, 6.304, 10.224], [5.563, 3.87, 5.087], [4.366, 4.037, 7.386], [1.905, 0.803, 16.603], [4.326, 9.26, 6.14], [7.028, 4.199, 5.789], [9.264, 4.628, 8.867], [3.398, 4.047, 13.556], [3.38, 8.829, 8.505], [7.637, 2.713, 5.997], [7.267, 10.0, 11.428], [3.575, 1.962, 12.102], [1.472, 2.885, 6.057], [0.974, 6.121, 11.728], [5.136, 9.893, 13.265], [5.891, 9.298, 11.974], [0.607, 7.782, 6.191], [3.199, 5.131, 14.786], [0.201, 0.11, 6.312], [7.831, 5.927, 16.372], [5.443, 2.312, 14.022], [0.857, 0.439, 15.466], [5.396, 3.936, 11.855], [4.985, 9.354, 10.541], [1.792, 2.91, 7.649], [9.182, 0.542, 6.0], [5.277, 3.747, 10.259], [7.673, 2.252, 9.422], [9.522, 5.233, 7.41], [6.124, 2.407, 9.864], [1.558, 2.582, 10.369], [10.381, 8.952, 8.746], [7.81, 1.194, 6.497], [5.103, 0.162, 6.533], [3.623, 8.076, 7.079], [10.199, 3.34, 9.005], [8.591, 1.55, 10.54], [5.194, 0.178, 8.141], [0.514, 9.245, 5.476], [6.644, 5.122, 7.084], [0.252, 3.848, 5.584], [9.777, 5.136, 5.823], [3.064, 2.028, 10.586], [3.935, 1.973, 19.342], [8.309, 4.967, 5.101], [2.379, 7.562, 18.662], [5.487, 8.525, 22.088], [5.488, 5.806, 21.904], [1.99, 7.061, 23.486], [1.989, 5.807, 21.904], [5.272, 7.386, 18.55], [0.144, 3.281, 18.611], [5.485, 1.805, 23.477], [7.297, 7.164, 20.157], [3.735, 0.512, 23.842], [0.04, 7.057, 19.537], [7.236, 9.643, 22.374], [0.237, 4.398, 22.392], [1.984, 3.28, 22.095], [3.936, 8.839, 18.04], [7.234, 2.953, 23.912], [8.984, 1.805, 23.48], [8.987, 3.284, 22.099], [0.197, 4.654, 20.293], [7.273, 3.293, 18.188], [3.715, 5.188, 20.313], [7.236, 8.207, 23.908], [1.98, 0.557, 21.891], [8.991, 5.812, 21.91], [8.984, 0.558, 21.891], [1.989, 8.527, 22.088], [3.773, 4.401, 16.106], [0.235, 2.952, 23.913], [5.485, 0.554, 21.89], [7.25, 9.855, 20.273], [3.737, 4.395, 22.384], [0.466, 8.659, 18.461], [0.102, 1.964, 20.074], [4.019, 3.076, 17.523], [3.738, 8.209, 23.907], [1.894, 5.837, 19.706], [5.573, 5.787, 19.782], [8.956, 0.702, 19.677], [7.262, 4.577, 20.183], [0.229, 8.157, 16.575], [5.488, 7.059, 23.487], [6.986, 6.875, 15.405], [9.085, 4.496, 18.322], [8.988, 1.989, 18.056], [7.234, 0.511, 23.847], [3.74, 5.764, 23.859], [5.731, 9.952, 18.221], [10.135, 7.952, 13.869], [8.086, 6.792, 17.796], [3.738, 9.644, 22.37], [5.372, 4.271, 18.514], [5.824, 2.108, 17.247], [7.238, 5.764, 23.864], [0.306, 9.884, 20.147], [8.988, 8.53, 22.096], [8.987, 9.518, 18.374], [8.889, 5.893, 19.751], [5.487, 3.28, 22.092], [0.245, 5.765, 23.867], [1.984, 1.805, 23.479], [1.433, 1.96, 17.676], [5.491, 0.746, 19.763], [7.187, 8.513, 18.68], [1.914, 4.397, 18.371], [0.239, 9.646, 22.372], [0.232, 0.511, 23.847], [8.99, 7.062, 23.492], [0.259, 6.761, 15.223], [7.237, 4.398, 22.389], [3.816, 9.857, 20.098], [3.735, 2.953, 23.908], [0.242, 8.208, 23.906], [7.97, 5.774, 12.905], [9.713, 0.01, 12.393], [2.046, 0.875, 19.742], [3.826, 6.546, 14.403], [3.413, 1.351, 16.287], [2.068, 10.043, 17.776], [4.37, 9.084, 16.144], [7.158, 1.856, 19.8], [5.584, 0.644, 15.413], [7.14, 7.635, 9.484], [1.991, 8.66, 12.378], [7.474, 10.13, 15.164], [0.73, 3.365, 13.016], [5.403, 7.925, 14.523], [9.508, 9.903, 14.593], [9.25, 5.628, 15.603]]}, "structure_after_r2SCAN": {"cell_angstrom": [10.5, 10.5, 29.0], "elements": "Si O O Si O O O O O O O O O O Si O O O O Si O Si O Si O O O Si O O Si O Si Si O O O O O Si O O Si Si Si Si Si O O O O O O Si Si O O O Si Si Si Si O O O O O O Si Si O O O O O Hf O O Hf Hf O O O Hf Hf O Hf O Hf O O Hf O O O O O O O O O O Hf Hf O Hf O Hf Hf Hf O O Hf O O O O O O O O Hf O O O O O O Hf O O Hf O Hf Hf O Hf O Hf Hf Hf O O O Rb O Eu O O O O O Eu Rb Rb O Rb Eu Eu O", "tags": "0110000011001011011111110101001001100110111010111110011011000011000001101222211212122212221112222212212111211111211122111211212112221111222121221111111111111111", "positions_angstrom": [[5.218, 5.362, 7.852], [1.554, 5.203, 14.721], [7.901, 3.903, 9.208], [4.324, 3.213, 5.963], [1.137, 1.319, 5.779], [6.629, 0.207, 5.981], [0.399, 10.289, 7.933], [4.559, 6.758, 7.293], [1.513, 5.186, 9.242], [3.806, 3.275, 9.81], [2.836, 3.386, 5.321], [2.194, 7.564, 6.509], [0.804, 7.917, 9.672], [7.838, 1.337, 8.098], [1.312, 3.56, 9.073], [9.582, 5.869, 9.898], [4.456, 1.588, 6.092], [9.266, 9.539, 9.781], [6.238, 7.795, 12.155], [8.771, 0.044, 11.075], [5.469, 5.203, 9.442], [4.198, 10.022, 9.264], [3.14, 0.617, 9.79], [4.591, 3.018, 12.926], [0.028, 6.51, 5.36], [7.27, 4.329, 16.219], [10.154, 7.907, 7.514], [0.703, 6.323, 10.231], [5.563, 3.87, 5.087], [4.366, 4.037, 7.386], [1.894, 0.878, 16.258], [4.326, 9.26, 6.14], [7.028, 4.199, 5.789], [9.295, 4.642, 8.878], [3.423, 4.033, 13.38], [3.38, 8.829, 8.505], [7.637, 2.713, 5.997], [7.238, 10.079, 11.28], [3.671, 1.915, 12.038], [1.472, 2.885, 6.057], [1.058, 6.168, 11.73], [5.177, 9.94, 13.152], [5.91, 9.338, 11.866], [0.607, 7.782, 6.191], [3.16, 5.174, 14.535], [0.201, 0.11, 6.312], [7.857, 5.812, 16.005], [5.506, 2.311, 13.973], [0.948, 0.47, 15.044], [5.476, 3.913, 11.803], [4.953, 9.364, 10.496], [1.792, 2.91, 7.649], [9.182, 0.542, 6.0], [5.292, 3.742, 10.22], [7.689, 2.272, 9.408], [9.522, 5.233, 7.41], [6.123, 2.408, 9.786], [1.571, 2.592, 10.381], [10.381, 8.952, 8.746], [7.81, 1.194, 6.497], [5.103, 0.162, 6.533], [3.623, 8.076, 7.079], [10.217, 3.345, 8.996], [8.624, 1.594, 10.522], [5.194, 0.178, 8.141], [0.514, 9.245, 5.476], [6.644, 5.122, 7.084], [0.252, 3.848, 5.584], [9.777, 5.136, 5.823], [3.078, 2.034, 10.559], [3.933, 2.192, 19.118], [8.309, 4.967, 5.101], [2.369, 7.629, 18.295], [5.502, 8.652, 21.659], [5.503, 5.933, 21.475], [2.005, 7.188, 23.056], [2.004, 5.934, 21.475], [5.281, 7.512, 18.133], [0.111, 3.364, 18.238], [5.5, 1.932, 23.048], [7.329, 7.32, 19.694], [3.75, 0.639, 23.413], [0.046, 7.136, 19.084], [7.251, 9.77, 21.945], [0.252, 4.525, 21.962], [1.999, 3.407, 21.666], [3.896, 8.916, 17.762], [7.249, 3.079, 23.482], [8.999, 1.932, 23.051], [9.002, 3.41, 21.67], [0.232, 4.774, 19.876], [7.297, 3.4, 17.966], [3.746, 5.353, 19.887], [7.251, 8.334, 23.479], [1.995, 0.684, 21.462], [9.006, 5.938, 21.481], [8.999, 0.685, 21.462], [2.004, 8.654, 21.658], [3.848, 4.568, 15.861], [0.25, 3.079, 23.484], [5.5, 0.681, 21.461], [7.261, 9.967, 19.794], [3.752, 4.522, 21.955], [0.458, 8.754, 18.065], [0.054, 2.09, 19.71], [4.002, 3.296, 17.326], [3.753, 8.336, 23.477], [1.912, 5.901, 19.316], [5.609, 5.969, 19.389], [8.957, 0.782, 19.296], [7.271, 4.724, 19.794], [0.208, 8.21, 16.157], [5.503, 7.186, 23.058], [6.977, 6.593, 14.938], [9.083, 4.592, 17.992], [8.952, 2.072, 17.704], [7.249, 0.638, 23.418], [3.755, 5.891, 23.43], [5.722, 10.05, 17.77], [10.004, 7.869, 13.559], [8.005, 6.803, 17.364], [3.753, 9.77, 21.941], [5.433, 4.474, 18.119], [5.777, 2.11, 17.281], [7.253, 5.891, 23.435], [0.28, 9.966, 19.734], [9.003, 8.657, 21.667], [9.025, 9.607, 17.911], [8.893, 6.037, 19.36], [5.502, 3.406, 21.663], [0.26, 5.892, 23.438], [1.999, 1.932, 23.049], [1.214, 1.99, 17.245], [5.535, 0.929, 19.268], [7.2, 8.644, 18.171], [2.022, 4.346, 18.057], [0.254, 9.772, 21.943], [0.247, 0.637, 23.418], [9.005, 7.189, 23.063], [0.296, 6.728, 14.864], [7.252, 4.524, 21.96], [3.86, 9.991, 19.648], [3.75, 3.08, 23.479], [0.257, 8.335, 23.477], [8.077, 5.729, 12.581], [9.656, 0.031, 12.385], [2.05, 1.041, 19.338], [3.653, 6.631, 14.108], [3.39, 1.527, 16.101], [2.031, 10.115, 17.414], [4.205, 9.164, 15.854], [7.22, 1.975, 19.541], [5.557, 0.579, 15.391], [7.168, 7.625, 9.471], [2.14, 8.725, 12.346], [7.332, 9.709, 15.241], [0.738, 2.851, 13.257], [5.411, 7.902, 14.366], [9.449, 9.738, 14.572], [9.338, 5.598, 15.331]]}, "run_times": ["melt and quench of 2 cells with the learned potential PET-MAD, 64 runs (160 atoms): 1,997 to 6,272 s each on 4 vCPUs (AMD EPYC, Intel Xeon).", "r²SCAN relaxation in VASP, 124 runs (160 atoms): 859 to 5,820 s each on 16 vCPUs (AMD EPYC, Intel Xeon).", "HSE06 single point in VASP, 4 runs (160 atoms): 1,174 to 1,704 s each on 16 vCPUs (AMD EPYC).", "r²SCAN relaxation in VASP, with no result as it passed its time limit: 24,004 s on 16 vCPUs (AMD EPYC)."]}